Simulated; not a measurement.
{"formula": "BeTe", "space_group": "P6_3mc", "property": "point defect", "of": {"defect": "Cu on Be's site"}, "method": {"name": "r²SCAN supercell at one k-point, searched from several starting structures in PBEsol, corrected for its size, and set against HSE06's band edges", "program": "VASP 6.6.1, with our DFT code for the band edges and the permittivity, and pydefect 0.10.1 for the correction", "known_error": "Twenty-four acceptors' levels were 0.26 eV from measured ones on average, and mostly too deep, and localised holes were up to 0.8 eV too deep; formation energies were 0.5 eV off for Schottky and Frenkel pairs, nearly all in halides, and a like calculation of neutral oxygen vacancies was 0.8 eV off."}, "notes": ["Charges from +3 to −3 were calculated, in a supercell of 48 atoms whose images lie 10.3 Å apart. There, at one mean-value k-point, away from Γ, VASP relaxed 23 defect structures with PBEsol, and then, with r²SCAN, the best at each charge that the defect held. A relaxation stops, often at its first step in the second functional, once it is predicted to gain under 4 meV more in the first or 8 meV in the second, and that gain is counted. One that runs out of steps may have up to 50 meV left. The size correction (after Kumagai and Oba) uses a static permittivity of 7.9 to 8.3 by axis.", "Where Cu has a partly filled d or f shell, its levels are less sure, since r²SCAN misplaces such a shell.", "The remaining notes are on the crystal's structure and ground state.", "The gap in r²SCAN is typically 20 to 30% too narrow, by our tests.", "With spin–orbit coupling a gap in r²SCAN is usually too narrow, so it needn't be nearer the real one than the gap without."], "caution": "Some of these results are doubtful; see the notes after them.", "structure": {"cell": {"a": 3.987, "c": 6.582}, "sites": [["Be", "2b", "1/3", "2/3", 0], ["Te", "2b", "1/3", "2/3", 0.3736]], "relaxed_in": "r²SCAN", "starting_structure": "a calculated one from the Materials Project"}, "values": {"host_band_gap_eV": 2.92, "stable_charges": [0, -1], "further_charges_may_be_stable": true, "transition_levels": [{"charges": "0/-1", "above_valence_band_eV": 0.46, "below_conduction_band_eV": 2.45}], "formation_energy_with_fermi_level_at_valence_band_top_eV": {"0": 0.62, "-1": 1.08}, "formation_energy_with_fermi_level_in_mid_gap_eV": -0.37, "growth_for_these_energies": {"favours_the_defect": "most", "chemical_potentials_from_elements_at_0_K_eV": {"Cu": -0.18, "Be": -0.92}, "in_equilibrium_with": ["solid CuTe from our own calculations"]}, "unpaired_electrons": {"0": 1, "-1": 0}}, "ground_state": {"method": "r²SCAN", "program": "our DFT code", "energy_above_hull_meV_per_atom": 6, "magnetic_order": "none"}, "notes_on_the_results": {"notes": ["Aligned by the mean electrostatic potential, HSE06's valence-band top lies 0.28 eV below r²SCAN's, and its conduction-band bottom 0.07 eV above r²SCAN's, whose gap is 2.57 eV with the supercell's settings. These values leave out spin–orbit coupling, which narrows the ground state's gap by 0.29 eV. Unless it is said below, a deep level stays put while those edges move, so its depth changes by that edge's shift.", "At the level (0/−1) the hole is localised on a single Cu (one with 4 Te neighbours), though it is at the point of spreading. Its energy is taken from the orbital that it empties, in the distorted cell with that orbital filled, since r²SCAN would spread it out, and moves with the valence-band top from r²SCAN to HSE06. In our tests holes that spread this far over their neighbours came out 0.2 to 0.3 eV too deep in a cell of the usual size. It isn't known whether the defect can turn positive, since no starting structure put a second hole into the first one's distortion.", "At a charge of −1, it has 4 Te at 2.53 Å, where Be had 4 Te at 2.45 Å. At a charge of 0 the defect has the localised hole. 45% of its orbital is on one Cu, with 21% in all on two Te nearby. The Cu's 4 bonds to Te, of 2.53 Å, change by between −0.02 and +0.10 Å.", "The following capture's numbers are only for information, and aren't settled, since the carrier is loosely trapped, and in GaN such a one's emission came out 0.8 eV too low. At a charge of 0 the defect can capture an electron from the conduction-band bottom, which frees 2.45 eV. The atoms then move, by 1.9 amu^½ Å in mass-weighted distance, and give 0.17 eV to phonons, so the emission peaks at 2.28 eV. Of that relaxation, 0.04 eV is the correction for the cell's size, mostly for the ions' polarisation beyond it. The motion and its forces are only those within the cell. By the forces that set off that motion, the phonons' mean energy is 45 meV, and so the Huang–Rhys factor is 3.8. That makes the band 0.21 eV wide at half its height in the cold, and 0.25 eV at 300 K. The two states' parabolas cross 7.5 eV up, which is the classical barrier to capture without light. Any error in HSE06's gap passes into these energies.", "With the Fermi level less than 1.83 eV below the conduction-band bottom its energy is below zero, so it would form until it had pushed the Fermi level back.", "Only the nearest neighbours are listed, so longer bonds may be left out. HSE06 often makes so wide a gap too narrow, by a few tenths of an eV or, in the widest, by over 2 eV, so levels may lie further from one edge or both than is given, and one just inside the true gap may be missed. The edges' error also passes into the formation energies of charged states, and of those with a shallow or localised carrier.", "The remaining notes are on the crystal's structure and ground state.", "The crystal lies 6 meV per atom above another structure of this formula, one from the Materials Project in space group F-43m."]}, "run_times": {"this_property": ["Our DFT code, r²SCAN single point (4 atoms, 144 k-points): 3 s on 4 vCPUs (AMD EPYC).", "Our DFT code, HSE06 single point (4 atoms, 144 k-points): 9 s on 16 vCPUs (AMD EPYC).", "Our DFT code, r²SCAN single point with band energies (4 atoms, 320 k-points, bands at 4 k-points): 8 s on 4 vCPUs (AMD EPYC).", "Our DFT code, r²SCAN DFPT Γ-point phonons, permittivity and Born charges with their ground state (4 atoms, 144 k-points, 600-point k-mesh for the density and further k-points of its own for the field's response): 31 s on 4 vCPUs (AMD EPYC).", "pydefect, finite-size charge corrections, 31 runs: 2 to 3 s each on 4 vCPUs (AMD EPYC), summing to 75 s.", "Its runs, timed or not, include those on the perfect crystal, and any on an element, but not those behind its hull of competing phases."]}}